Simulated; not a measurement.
{"formula": "Pd5ZnSe", "space_group": "P4/mmm", "property": "Seebeck coefficient against doping and temperature", "of": {"carriers": "electrons"}, "method": {"name": "Boltzmann equation at a constant relaxation time, on r²SCAN's bands with spin–orbit coupling", "program": "The DFT code and BoltzTraP2 26.3.1", "known_error": "In our tests on six undoped semimetals at 300 K, it had the wrong sign in four, and missed the measured coefficients by 9 to 177 μV/K. In later tests with the DFT code on ScAs and WSi₂, whose bands overlap by over 1 eV, it had the right signs, and missed their small coefficients by up to 7 μV/K. Our only test on a doped crystal whose bands overlap by over 0.1 eV in r²SCAN was Cu₃SbSe₄, which is really a semiconductor, and there it missed measured coefficients by up to 340 μV/K."}, "notes": ["Each mass is that of one parabolic band with as many electrons and the same conductivity or Seebeck coefficient. Those are of the electrons alone, and count the undoped crystal's own among them.", "The values without an axis are for grains of all orientations side by side.", "While one sign of carrier conducts, the coefficient depends on how the relaxation time changes with energy, and not on its length. The second set of values has scattering in proportion to the density of states, which in doped crystals missed measurements by more, nearly always falling short, and sometimes had the wrong sign. Among undoped semimetals it had the measured sign in CoSi, NbP, NbAs, TaAs and ScAs, but on r²SCAN's bands not in Fe₂VAl.", "Doping only moves the Fermi level in the static crystal's bands, which is crude at 10²¹ per cm³. Phonon drag and polarons are left out, and whether the crystal can be so doped or so heated isn't calculated."], "caution": "Some of these results are doubtful; see the notes after them.", "structure": {"cell": {"a": 3.955, "c": 6.997}, "sites": [["Pd", "1a", 0, 0, 0], ["Pd", "4i", 0, 0.5, 0.2708], ["Zn", "1c", 0.5, 0.5, 0], ["Se", "1b", 0, 0, 0.5]], "relaxed_in": "r²SCAN", "starting_structure": "a calculated one from the Materials Project"}, "values": {"net_doping_per_cm3": [1e+18, 1e+19, 1e+20, 1e+21], "seebeck_coefficient_microvolt_per_K": {"300 K": [14, 14, 14, 16], "600 K": [27, 27, 28, 30], "900 K": [36, 36, 36, 35]}, "seebeck_coefficient_with_scattering_by_density_of_states_microvolt_per_K": {"300 K": [26, 26, 27, 31], "600 K": [34, 34, 35, 39], "900 K": [33, 33, 33, 37]}, "seebeck_coefficient_by_axis_microvolt_per_K": {"a": {"300 K": [12, 12, 12, 8], "600 K": [22, 22, 22, 17], "900 K": [29, 29, 29, 21]}, "c": {"300 K": [16, 17, 17, 26], "600 K": [33, 33, 34, 45], "900 K": [44, 44, 45, 53]}}, "conductivity_over_relaxation_time_1e18_per_ohm_m_s": {"300 K": [170, 170, 170, 150], "600 K": [170, 170, 170, 150], "900 K": [170, 170, 170, 160]}, "conductivity_over_relaxation_time_by_axis_1e18_per_ohm_m_s": {"a": {"300 K": [130, 130, 130, 120], "600 K": [130, 130, 130, 120], "900 K": [140, 140, 140, 130]}, "c": {"300 K": [250, 250, 250, 220], "600 K": [250, 250, 250, 210], "900 K": [240, 240, 240, 210]}}, "undoped_seebeck_coefficient_microvolt_per_K": {"300 K": 14, "600 K": 27, "900 K": 36}, "undoped_seebeck_coefficient_with_scattering_by_density_of_states_microvolt_per_K": {"300 K": 26, "600 K": 34, "900 K": 33}, "undoped_seebeck_coefficient_by_axis_microvolt_per_K": {"a": {"300 K": 12, "600 K": 22, "900 K": 29}, "c": {"300 K": 16, "600 K": 33, "900 K": 44}}, "undoped_conductivity_over_relaxation_time_1e18_per_ohm_m_s": {"300 K": 170, "600 K": 170, "900 K": 170}, "undoped_conductivity_over_relaxation_time_by_axis_1e18_per_ohm_m_s": {"a": {"300 K": 130, "600 K": 130, "900 K": 140}, "c": {"300 K": 250, "600 K": 250, "900 K": 240}}, "undoped_carriers_of_each_sign_per_cm3": {"300 K": 1.3e+21, "600 K": 1.4e+21, "900 K": 1.6e+21}, "fermi_level_above_the_conduction_band_bottom_eV": {"300 K": [0.42, 0.42, 0.43, 0.48], "600 K": [0.42, 0.42, 0.43, 0.48], "900 K": [0.42, 0.42, 0.42, 0.48]}, "conductivity_mass_in_electron_masses": {"300 K": [0.85, 0.85, 0.87, 1.0], "600 K": [0.9, 0.9, 0.91, 1.1], "900 K": [0.96, 0.96, 0.98, 1.1]}, "seebeck_mass_in_electron_masses": {"300 K": [0.83, 0.83, 0.87, 1.2], "600 K": [0.89, 0.89, 0.92, 1.2], "900 K": [1.1, 1.1, 1.1, 1.3]}, "overlap_of_these_bands_eV": 0.71}, "ground_state": {"method": "r²SCAN", "program": "dft", "energy_above_hull_meV_per_atom": 0, "magnetic_order": "none"}, "notes_on_the_results": {"notes": ["The undoped crystal's own electrons and holes change the coefficient by 10 μV/K or more up to 10²¹ per cm³ at 300 K, up to 10²¹ at 600 K and up to 10²¹ at 900 K, and the second set's often at heavier doping and lower temperature too. Those values, of which some even have their sign reversed, hang on the overlap, and on giving electrons and holes the same relaxation time. r²SCAN can close a real gap. HSE06 gives these bands no gap.", "The bands have an overlap of 0.71 eV, against an overlap of 0.81 eV without spin–orbit coupling. A narrow gap or an overlap can change much with the method, and these results with it.", "Within 0.3 eV of their bottom, the conduction bands have minima at a point near k = (0.5, 0.37, 0) (4 valleys) and at Γ (one valley, 0.21 eV higher). Here k is in the reciprocal axes of the conventional cell. Valleys with a barrier of under 15 meV between them count as one.", "BoltzTraP2 interpolated the bands from 800 k-points that symmetry leaves distinct, and misses further points in and around the overlap by about 4 meV.", "If the real crystal has a gap, even HSE06 may leave it too narrow or closed, since the structure was relaxed without one, which can move the bonds that set it.", "The undoped values hang on the overlap, and the coefficient above all on the assumption that electrons and holes have the same relaxation time.", "No doping that was calculated gives the coefficient the carriers' own sign, so they have no power factor."]}, "run_times": {"this_property": ["r²SCAN+SOC single point with band energies, 4 runs (7 atoms, 486 k-points): from 21 s (bands at 50 k-points) to 34 s (bands at 257 k-points) on 16 vCPUs (AMD EPYC), summing to 1.9 min.", "BoltzTraP2, band interpolation and Boltzmann transport (7 atoms, 13 bands, 800 irreducible k-points): 38 s on 4 vCPUs (AMD EPYC).", "BoltzTraP2, band interpolation and search for valleys (7 atoms, 13 bands, 800 irreducible k-points): 30 s on 4 vCPUs (AMD EPYC).", "Together these used 34 vCPU-minutes."]}}